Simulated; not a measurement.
{"formula": "CuIn3P2Te2", "space_group": "P-4m2", "property": "point defect", "of": {"defect": "Fe on Cu's site"}, "method": {"name": "DD-RSH-CAM supercell at one k-point, with the atoms held where r²SCAN+rVV10 left them after a search in PBEsol, and corrected for its size", "program": "VASP 6.6.1, with our DFT code for the band gap and the permittivities, and pydefect 0.10.1 for the correction", "known_error": "Only four levels of V to Ni in semiconductors were checked, which were 0.5 eV from measured ones on average and up to 1.2."}, "notes": ["Those differ slightly, which adds to the error of any difference between the runs, and can by itself fail a check.", "Where Fe has a partly filled d or f shell, its levels are less sure, since its structures and spins come from semilocal functionals, and a hybrid too can misplace such a shell.", "Only the nearest neighbours are listed, so longer bonds may be left out.", "The remaining notes are on the crystal's structure and ground state.", "The ground state's two gaps alone don't show whether spin–orbit coupling has inverted the bands.", "r²SCAN+rVV10 puts Cu's and Ag's filled d levels too high, so such a compound's gap is typically 0.6 to 1.1 eV too narrow, and can close.", "With spin–orbit coupling a gap in r²SCAN+rVV10 is usually too narrow, unless the bands are inverted, so it needn't be nearer the real one than the gap without."], "caution": "Some of these results are doubtful; see the notes after them.", "values": {"host_band_gap_eV": 0.97, "stable_charges": [1, 0], "further_charges_may_be_stable": true, "transition_levels": [{"charges": "+1/0", "above_valence_band_eV": null, "below_conduction_band_eV": null}]}, "structure": {"cell": {"a": 4.262, "c": 12.137}, "sites": [["Cu", "1a", 0, 0, 0], ["In", "1d", 0, 0, 0.5], ["In", "2f", 0.5, 0.5, 0.2639], ["P", "2g", 0, 0.5, 0.3817], ["Te", "2g", 0, 0.5, 0.8845]], "relaxed_in": "r²SCAN+rVV10", "starting_structure": "a calculated one, made by putting other elements into a structure from the Materials Project or the Crystallography Open Database and relaxing it with the learned potential PET-OMat"}, "ground_state": {"method": "r²SCAN+rVV10", "program": "our DFT code", "energy_above_hull_meV_per_atom": 12, "magnetic_order": "none"}, "notes_on_the_results": {"notes": ["Charges from +3 to −3 were calculated, in a supercell of 48 atoms whose images lie 9.5 Å apart. There, at one mean-value k-point, away from Γ, VASP relaxed 34 defect structures with PBEsol, and then, with r²SCAN+rVV10, the best at each charge that the defect held. A relaxation stops, often at its first step in the second functional, once it is predicted to gain under 4 meV more in the first or 8 meV in the second, and that gain is counted. One that runs out of steps may have up to 50 meV left. The size correction (after Kumagai and Oba) uses a static permittivity of 12.0 to 12.2 by axis, from our DFT code's perturbation theory with r²SCAN. That functional gives this crystal a direct gap of only 0.32 eV, so the permittivity is a rough one, from a coarse k-mesh that avoids the points of high symmetry.", "VASP then ran DD-RSH-CAM on four of the defect's structures and on the perfect cell, with the atoms held. Those are the states that were stable in r²SCAN or might become so, with any other spin that lay lowest in PBEsol but that neither of the two could hold, and the hybrid hasn't tested any other charge. The valence-band top is the perfect cell's highest level, moved by r²SCAN's step from its k-point to the true top, and the gap of 1.0 eV is DD-RSH-CAM's by our DFT code. These values leave out spin–orbit coupling, which narrows the ground state's gap by 0.12 eV. DD-RSH-CAM's share of exact exchange falls from 100% at short range to 9% at long range, which is the inverse of the crystal's electronic permittivity, and is half way between at 0.4 Å. In our tests DD-RSH-CAM gives Cu₂O its measured gap, but makes those of CuCl, CuBr and CuI 0.5 to 0.8 eV too wide.", "As the Fermi level rises through the gap, the defect's charge goes from +1 to 0. (+1/0) isn't settled: at a charge of 0, a further electron may well be held like the one before it, but this method can't show by how much. It isn't known whether the defect can turn negative.", "Counting from the valence-band top, the study from r²SCAN+rVV10's energies, in HSE06's gap of 0.8 eV, has (+1/0) at 0.70 eV. That puts (+1/0) 0.11 eV below HSE06's conduction-band bottom.", "At a charge of +1, with four unpaired electrons and 98% of the atoms' spin on one Fe, it has 4 Te at 2.61 Å, where Cu had 4 Te at 2.55 Å.", "In DD-RSH-CAM some of the charge is in a band at a charge of +3 and −3, so those are left out.", "These further numbers aren't settled. By DD-RSH-CAM's own states, at +3, +1, 0 and −3, (+1/0) lies 0.50 eV inside the conduction band. The energy of so spread an electron depends on the cell. At its one k-point, the perfect crystal's lowest empty level lies 0.84 eV above the conduction-band bottom, and the electron gains up to 0.15 eV by exchange with itself."]}, "run_times": {"this_property": ["Our DFT code, r²SCAN DFPT permittivity and Born charges with their ground state (8 atoms, 243 k-points, 1,944-point k-mesh for the density and further k-points of its own for the field's response): 49 s on 16 vCPUs (AMD EPYC).", "Our DFT code, RPA@r²SCAN dielectric matrix at one q-point with its ground state (8 atoms, 4 k-points, 920 empty bands, 150 eV screening cutoff): 20 s on 16 vCPUs (AMD EPYC).", "Our DFT code, DD-RSH-CAM single point, 2 runs (8 atoms, 147 k-points): 2.1 min each on 16 vCPUs (AMD EPYC).", "Our DFT code, DD-RSH-CAM's screened stand-in single point with band energies (8 atoms, 147 k-points, bands at 3 k-points): 3.3 min on 16 vCPUs (AMD EPYC).", "Our DFT code, r²SCAN single point, 2 runs (8 atoms): 10 s (50 k-points) and 14 s (243 k-points) on 4 vCPUs (AMD EPYC).", "Our DFT code, r²SCAN single point with band energies, 4 runs (8 atoms): from 10 s (147 k-points, bands at 4 k-points) to 25 s (100 k-points, bands at 78 k-points) on 4 vCPUs (AMD EPYC), summing to 58 s.", "Our DFT code, HSE06 single point with band energies (8 atoms, 147 k-points, bands at 3 k-points): 2.2 min on 16 vCPUs (AMD EPYC).", "Our DFT code, HSE06 single point (8 atoms, 147 k-points): 69 s on 16 vCPUs (AMD EPYC).", "Our DFT code, r²SCAN DFPT permittivity and Born charges with their ground state (8 atoms, 36 k-points): 4.1 min on 4 vCPUs (AMD EPYC).", "Our DFT code, r²SCAN DFPT Γ-point phonons with their ground state (8 atoms, 36 k-points): 12 min on 4 vCPUs (AMD EPYC).", "pydefect, finite-size charge corrections, 41 runs: 2 to 3 s each on 4 vCPUs, summing to 96 s.", "Its runs, timed or not, include those on the perfect crystal, and the semilocal search for the defect's structures."]}}